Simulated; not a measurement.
{"material": "A free film of monoclinic (P2₁/c) Hf0.5Zr0.5O2 with (010) faces, 6 layers of cations thick, at its crystal's own lattice, with 2 × (O replaced by 2 F) on each face of the cell", "series": ["A free film of monoclinic (P2₁/c) Hf0.5Zr0.5O2 with (010) faces, 6 layers of cations thick, at its crystal's own lattice, with both faces ended alike. What changes is the ending.", "A free film of Hf0.5Zr0.5O2 with faces that come from the fluorite cube's {100}, 6 layers of cations thick, at its crystal's own lattice, with 2 × (O replaced by 2 F) on each face of the cell. What changes is the phase and its face.", "A free film of a compound in the phase monoclinic (P2₁/c) with (010) faces, 6 layers of cations thick, at its crystal's own lattice, with 2 × (O replaced by 2 F) on each face of the cell. What changes is the compound.", "A free film of monoclinic (P2₁/c) Hf0.5Zr0.5O2 with (010) faces, 6 layers of cations thick, at its crystal's own lattice, with n × (O replaced by 2 F) on each face of the cell. What changes is the number n."], "method": "Plane-wave PAW DFT in VASP 6.6.1, with static nuclei and a 600 eV cutoff, on a neutral periodic film of Zr6Hf6O20F8 with 14 Å of vacuum and a dipole correction. It was cut from the crystal's r²SCAN+rVV10 structure (indexed on a cell of 5.107, 5.209 and 5.268 Å at 90.0°, 99.2° and 90.0°), with a face of 5.107 × 5.268 Å at 80.8°. Hf and Zr fill alternate planes, which cross the film. Energies are on a 2×2 k-mesh that is shifted off Γ. Levels are on a 2×2 one with Γ, which can miss a band's edge, and so are HSE06's energies, as differences from r²SCAN+rVV10's. One-shot HSE06 is HSE06's energy and levels on r²SCAN+rVV10's orbitals, without self-consistency. There is no vibrational energy, substrate or electrode. The learned potential PET-MAD, with an electrostatic term of ours, relaxed 1038 arrangements of a face on 1 cut of the crystal, with the inside held, and then 21 whole films. It also relaxed 1 start made from the forms that like films take at another thickness or strain, in a smaller cell or in a like compound, or from its own with Hf and Zr exchanged. With steps from PET-MAD, r²SCAN+rVV10 relaxed 2 structures, and this is the lowest that keeps the phase. The others ended +0.01 eV from it. No larger cell was searched, and no other phase unless this film or a like one fell into it. Every atom was free, with no symmetry. The other functionals' values are single points on that structure and on its crystal's. By our own marks, a film keeps its phase if at most a twentieth of its middle layers' bonds break, as few are new, and as vectors they lie within 0.42 Å of the crystal's on average. A bond that moves by over 1.2 Å counts as broken.", "known_errors": ["We have no measured energy for this sort of ending.", "The crystals' ionisation energies in HSE06, one-shot or self-consistent, against 9 from photoemission on oxides and GaN: 7% off on average (our mark is 10%), and 3 are too large in size; the changes between them are 71% off (mark 50%), and 24 of 27 go the right way. This missed our marks.", "A search with twice the effort, from another seed, found a lower form, by over 0.02 J/m², in 3 of 34 films with an ending or moved ions that keep their phase. The largest gain was 0.09 J/m², or 8% of their mean surface energy.", "The records give the forms so found, but a film with no such start may have missed as much.", "In PBEsol, Quantum ESPRESSO's energies for each area differ from VASP's by 1.1% on average, in 82 of our bare films.", "On average over the 306 of our bare Hf0.5Zr0.5O2 films that had both, one-shot HSE06 differs from self-consistent HSE06 by 0.2% in the energy for each area, +0.05 eV (+0.6%) in the ionisation energy and +0.13 eV (+2.4%) in the gap."], "thickness_at_the_crystal's_density_nm": 1.56, "r²SCAN+rVV10_phase": "Of the 42 bonds that its middle has as cut, it has broken 0, and it has made 0 new. As vectors they lie 0.03 Å from the crystal's. The coordination there is 6.7. So it keeps its phase.", "energies": {"about": "The film's energy over that of its crystal and the gases, for the area of its two faces, so it's their mean. The cell takes up 8 HF and gives off 4 H2O, as free molecules at 0 K.", "surface_energy_J_per_m2": {"r²SCAN+rVV10": -1.071, "r²SCAN": -1.203, "PBEsol": -0.991, "LDA": -1.133, "one-shot HSE06": -1.053, "HSE06": -1.059}, "the_compound's_usual_phase": "monoclinic (P2₁/c)", "the_film's_energy_over_that_phase's_crystal_and_the_gases_meV_per_cation": {"r²SCAN+rVV10": -295.9, "r²SCAN": -332.3, "PBEsol": -273.7, "LDA": -313.0, "one-shot HSE06": -291.0, "HSE06": -292.5}, "coverage": "7.53 × (O replaced by 2 F) per nm²", "energy_of_the_change_from_the_bare_film_eV": {"for": "each (O replaced by 2 F)", "r²SCAN+rVV10": -2.287, "r²SCAN": -2.211, "PBEsol": -1.978, "LDA": -2.305, "one-shot HSE06": -1.997, "HSE06": -2.001, "methods_agree_on_the_sign": "yes"}}, "r²SCAN+rVV10_stress": {"about": "The film's stress beyond its crystal's, as the mean of its two faces. It's positive where a face would shrink, and x is along the cell's first axis.", "surface_stress_N_per_m": {"xx": 0.77, "yy": -0.77, "xy": 0.79}}, "levels_eV": {"the_top's_vacuum_over_the_bottom's": {"r²SCAN+rVV10": -0.83, "r²SCAN": -0.83, "PBEsol": -0.74, "LDA": -0.75, "HSE06": -0.91}, "about_the_edges": "Against the vacuum beside each face. The film's own edges are its last filled and first empty levels, wherever in the film they lie. The crystal's edges are those of the bulk, placed by the mean potential at the middle layers' cations, so they leave out surface states and confinement.", "the_film's_own_edges": {"r²SCAN+rVV10": {"top": {"ionisation_energy": 8.28, "electron_affinity": 3.86}, "bottom": {"ionisation_energy": 9.11, "electron_affinity": 4.68}, "gap": 4.42}, "one-shot HSE06": {"top": {"ionisation_energy": 9.02, "electron_affinity": 3.4}, "bottom": {"ionisation_energy": 9.85, "electron_affinity": 4.23}, "gap": 5.62}, "HSE06": {"top": {"ionisation_energy": 9.05, "electron_affinity": 3.53}, "bottom": {"ionisation_energy": 9.96, "electron_affinity": 4.44}, "gap": 5.53}}, "the_crystal's_edges": {"r²SCAN+rVV10": {"top": {"ionisation_energy": 8.22, "electron_affinity": 3.95}, "bottom": {"ionisation_energy": 9.04, "electron_affinity": 4.78}, "gap": 4.27}, "one-shot HSE06": {"top": {"ionisation_energy": 8.95, "electron_affinity": 3.5}, "bottom": {"ionisation_energy": 9.78, "electron_affinity": 4.33}, "gap": 5.45}, "HSE06": {"top": {"ionisation_energy": 8.98, "electron_affinity": 3.63}, "bottom": {"ionisation_energy": 9.89, "electron_affinity": 4.54}, "gap": 5.35}}, "change_in_the_crystal's_ionisation_energy_from_the_bare_film_as_the_faces'_mean": {"r²SCAN+rVV10": 0.47, "one-shot HSE06": 0.47, "HSE06": 0.53, "methods_agree_on_the_sign": "yes"}}, "r²SCAN+rVV10_structure": {"about": "Coordinations are Hoppe's effective ones, with their weighted bond lengths. An anion's charge is Bader's, with its hydrogens'. A face's anions are those down to 1.2 Å under its outer layer of cations.", "space_group_within_0.05_A": "P1", "its_cut_leaves_two_like_faces": true, "the_crystal": {"coordination": 6.7, "bond_A": 2.134, "bader_charge_e": 2.66, "anions": ["4 O on 3 cations at 2.09 Å, -1.31 e", "4 O on 4 cations at 2.20 Å, -1.36 e"]}, "layers_of_cations_from_the_top": {"coordination": [6.8, 6.7, 6.7, 6.7, 6.7, 6.5], "bond_A": [2.113, 2.131, 2.131, 2.132, 2.134, 2.084], "bader_charge_e": [2.77, 2.67, 2.66, 2.66, 2.66, 2.75]}, "spacings_between_them_A": [2.616, 2.603, 2.604, 2.605, 2.623], "their_changes_from_the_crystal's_percent": [0.4, -0.1, 0.0, 0.0, 0.7], "each_face's_anions_and_any_foreign_ones_inside": {"top": ["4 F on 2 cations at 2.15 Å, -0.74 e", "1 O on 3 cations at 2.07 Å, -1.28 e"], "bottom": ["1 F on 1 cation at 1.89 Å, -0.65 e", "3 F on 2 cations at 2.10 Å, -0.73 e", "1 O on 3 cations at 2.09 Å, -1.30 e"]}, "cell_A": [[5.107, 0.0, 0.0], [0.842, 5.201, 0.0], [0.0, 0.0, 29.9]], "fractional_positions": {"F": "0.4929 0.4446 0.7666; 0.0261 0.0529 0.7663; 0.5466 0.9311 0.7618; 0.9958 0.5216 0.7502; 0.0665 0.6613 0.2645; 0.5865 0.9892 0.2541; 0.5545 0.4856 0.2519; 0.0832 0.1620 0.2334", "Hf": "0.2588 0.7536 0.7331; 0.7229 0.7164 0.6462; 0.2749 0.7890 0.5591; 0.7207 0.7094 0.4721; 0.2747 0.7915 0.3853; 0.7150 0.7082 0.2996", "Zr": "0.7291 0.2100 0.7198; 0.2741 0.2890 0.6318; 0.7217 0.2094 0.5447; 0.2749 0.2907 0.4576; 0.7228 0.2110 0.3701; 0.2772 0.2823 0.2804", "O": "0.9490 0.8762 0.6910; 0.4533 0.5254 0.6839; 0.4507 0.0263 0.6821; 0.9273 0.3546 0.6686; 0.0660 0.6545 0.6091; 0.5493 0.9777 0.5968; 0.5504 0.4811 0.5946; 0.0702 0.1548 0.5805; 0.9281 0.8395 0.5232; 0.4456 0.5215 0.5100; 0.4459 0.0179 0.5071; 0.9241 0.3413 0.4927; 0.0681 0.6621 0.4365; 0.5508 0.9785 0.4227; 0.5506 0.4823 0.4203; 0.0717 0.1599 0.4056; 0.9266 0.8389 0.3494; 0.4475 0.5227 0.3364; 0.4413 0.0181 0.3325; 0.9321 0.3425 0.3186"}}, "run_times": ["a crystal's r²SCAN+rVV10 relaxation in VASP, with steps from PET-MAD (12 atoms): 255 s on 16 vCPUs (AMD EPYC).", "a search of the faces with the learned potential PET-MAD, 5 runs (36 to 40 atoms): 128 to 451 s each on 16 vCPUs (AMD EPYC, Intel Xeon).", "a film's r²SCAN+rVV10 relaxation in VASP, with steps from PET-MAD, 3 runs (36 to 40 atoms): 516 to 1,541 s each on 16 vCPUs (AMD EPYC).", "relaxations with the learned potential PET-MAD, 4 runs (36 to 40 atoms): 21 to 63 s each on 8 vCPUs (AMD EPYC, Intel Xeon).", "a film's single points in VASP, in r²SCAN+rVV10, r²SCAN, PBEsol and the LDA, with Bader's charges by critic2, 2 runs (36 to 40 atoms): 613 to 672 s each on 16 vCPUs (AMD EPYC, Intel Xeon).", "a film's one-shot HSE06 single point in VASP, after one in r²SCAN+rVV10, 2 runs (36 to 40 atoms): 344 to 365 s each on 16 vCPUs (AMD EPYC, Intel Xeon).", "a film's HSE06 single point in VASP, after one in r²SCAN+rVV10, 2 runs (36 to 40 atoms): 1,974 to 2,555 s each on 32 vCPUs (AMD EPYC, Intel Xeon).", "a crystal's single points in VASP, in r²SCAN+rVV10, r²SCAN, PBEsol and the LDA, with Bader's charges by critic2 (12 atoms): 145 s on 8 vCPUs (Intel Xeon).", "a crystal's one-shot HSE06 single point in VASP, after one in r²SCAN+rVV10, 2 runs (12 atoms): 94 to 210 s each on 8 vCPUs (AMD EPYC, Intel Xeon).", "a crystal's HSE06 single point in VASP, after one in r²SCAN+rVV10 (12 atoms): 1,157 s on 16 vCPUs (AMD EPYC).", "a crystal's single points in VASP, in r²SCAN+rVV10, r²SCAN, PBEsol and the LDA, with Bader's charges by critic2 (12 atoms): 322 s on 16 vCPUs (AMD EPYC).", "a crystal's HSE06 single point in VASP, after one in r²SCAN+rVV10 (12 atoms): 929 s on 32 vCPUs (AMD EPYC).", "a molecule's r²SCAN+rVV10 relaxation in VASP, and its single points in the other functionals, 2 runs (2 to 3 atoms): 457 to 496 s each on 16 vCPUs (AMD EPYC)."]}